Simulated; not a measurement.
{"formula": "Rb2CdGaSb2", "space_group": "Ibam", "property": "optical response and colour of a metal", "method": {"name": "r²SCAN+rVV10", "program": "dft", "known_error": "In our tests on 21 metals, its reflectance near 633 nm missed the measured one by 4 percentage points in the median, but by 19 to 28 in copper, TiN and AuAl₂, and in an earlier test by 38 in VN."}, "notes": ["The spectrum is that of independent particles, without local fields or spin–orbit coupling. The free electrons' damping isn't calculated, but taken as 0.1 eV. The transitions between bands are smeared by 0.1 eV, and their lifetimes, which would smooth peaks and dips, are left out.", "A reflectance is a flat surface's at normal incidence, and the colour is that of its mirror reflection in daylight. They and ε are means over polarisations. The film is free-standing and has that mean ε, and the sunlight is AM1.5G. The sphere is far smaller than the wavelength, and a value for a range is a mean over photon energy. The dip is the lowest clear local minimum from 390 to 750 nm, and its place is only rough.", "The lowest plasmon is taken as the first energy at which ε₁ rises through zero with an ε₂ under 2, or under 5 if that zero is sharp. The strongest peak of energy loss can lie far higher."], "values": {"unscreened_plasma_energy_of_free_electrons_eV": 2.47, "least_unscreened_plasma_energy_over_polarisations_eV": 0.09, "polarisation_of_plasmon_and_onset": "along c", "lowest_plasmon_eV": 0.79, "interband_onset_eV": 0.77, "width_of_clear_window_above_plasmon_eV": 0.0, "reflectance_percent": {"450 nm": 44, "550 nm": 41, "633 nm": 43, "650 nm": 42}, "permittivity_at_633_nm": {"ε1": 12, "ε2": 15}, "dip_in_reflectance": {"wavelength_nm": 530, "reflectance_percent": 40}, "interband_ε2": {"0.5 eV": 0.07, "0.75 eV": 11, "1 eV": 7.1, "1.25 eV": 3.3, "1.5 eV": 4.3, "2 eV": 15, "3 eV": 9.1, "5 eV": 7.7}, "colour_CIELAB": {"L*": 71, "a*": 3, "b*": -2, "C*": 4}, "sunlight_absorbed_by_an_opaque_piece_percent": 62, "daylight_through_a_10_nm_film_percent": 32, "width_of_hyperbolic_range_eV": 0.44, "absorption_of_a_small_sphere_in_water_um2_per_um3": {"400 to 700 nm": 13, "700 to 1350 nm": 4.3}, "mean_interband_ε2_from_800_to_2500_nm": 5.4}, "structure": {"cell": {"a": 7.08, "b": 16.102, "c": 7.05}, "sites": [["Rb", "8j", 0.2484, 0.1677, 0], ["Cd", "4a", 0, 0, 0.25], ["Ga", "4b", 0.5, 0, 0.25], ["Sb", "8j", 0.2392, 0.4067, 0]], "relaxed_in": "r²SCAN+rVV10", "starting_structure": "a calculated one from the Alexandria database"}, "ground_state": {"method": "r²SCAN+rVV10", "program": "dft", "energy_above_hull_meV_per_atom": 26, "magnetic_order": "none"}, "notes_on_the_results": {"notes": ["The free electrons' plasma energy is 2.47 eV (2.6 along a, 0.1 along b and 3.4 along c). The plasmon is given for light polarised along c, where the crystal conducts best. With the transitions between bands, the lowest plasmon lies at 0.79 eV, where that polarisation's ε₁ rises through zero and ε₂, with the free electrons' part, is 3.7. With such a loss a zero counts only if its width is under a fifth of its energy, and this one's width is 0.11 eV, which depends on the assumed damping. By axis, the lowest plasmons are: none under 8 eV (a zero at 0.50 eV is too damped) along a, none under 8 eV along b and 0.79 eV along c.", "Up to 8 eV, the mean ε₂ of the transitions between bands has local peaks of 13 at 0.8 eV, 15 at 2.0 eV, 14 at 2.6 eV and 12 at 3.6 eV. For light polarised along c, the ε₂ of the transitions between bands first reaches 1 at 0.77 eV. It is over 1 at the plasmon, so no clear window, in which it would stay under 1, opens there.", "At 633 nm, by axis, ε is 12 + 19i along a, 11 + 3.7i along b and 14 + 22i along c. Depending on the polarisation, it reflects 48% along a, 31% along b and 51% along c, a contrast of 20 points.", "Between 0.5 and 5 eV, a small sphere of it in water absorbs with its most prominent peak at 0.74 eV, where its cross-section for each volume is 8.6 μm² per μm³ and ε is −3.4 + 3.3i for the polarisation that absorbs most. By 5 eV that cross-section has risen further, to 72. The sphere's plasmon needs ε₁ near −3.5 and a small ε₂.", "From 0.3 eV, the lowest energy that is looked at, to 0.74 eV the crystal is hyperbolic: ε₁ is negative for one polarisation and positive for another, and in both larger in size than ε₂. The loss matters least at 0.50 eV, where ε is −0.33 + 5.4i along a, 9.3 + 0.13i along b and −30 + 8.8i along c. Its upper end is set by the negative ε₁, and just beyond it ε is −2.6 + 3.3i along c."]}, "run_times": {"this_property": ["r²SCAN+rVV10 single point with independent-particle optics (12 atoms, 147 k-points, 189 bands, k·p interpolation between the k-points): 83 s on 16 vCPUs (Intel Xeon)."]}}